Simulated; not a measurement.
{"title": "Selective deposition: the packing of a layer of SiMe₃(NMe₂) [(dimethylamino)trimethylsilane] on hydroxylated monoclinic HfO₂(-111), with 2.3 terminal OH and 2.3 bridging OH per nm²", "series": [{"series": "Selective deposition: a layer of SiMe₃(NMe₂) [(dimethylamino)trimethylsilane] on each surface", "what_changes": "the surface"}, {"series": "Selective deposition: a layer of each inhibitor on hydroxylated monoclinic HfO₂(-111), with 2.3 terminal OH and 2.3 bridging OH per nm²", "what_changes": "the inhibitor"}], "layer": "a layer of SiC₃H₉ from SiMe₃(NMe₂), held by Si–O bonds, in place of some of the face's H", "equation": "SiMe₃(NMe₂) + H* → SiC₃H₉* + C₂H₇N", "notation": "A star marks what is bound to the surface.", "method": {"slab": "The slab was cut from the bulk crystal, with 3 trilayers, of which the lowest is held. Water was split on it, at places that were sought with the learned potential PET-MAD and ranked in r²SCAN+rVV10. Its back has the same ending, which is held too. For this record DFT relaxed all but the 45 held atoms of the slab's 126 (Hf₃₆H₁₂O₇₈), in a periodic cell of 11.87 by 12.09 Å at 114° (1.31 nm²) that is 27.5 Å high.", "dft": "Plane-wave PAW DFT, with a cutoff of 540 eV (around which the plane waves fade out), the Γ point alone, Gaussian smearing of 0.01 eV and a dipole correction. Each gas is one molecule in a box, at the same cutoff. Structures were converged on r²SCAN+rVV10's own forces, nearly always to 0.04 eV/Å, and to 0.1 unless a doubt says otherwise, by our optimiser, in which a learned potential only chooses the next point. Each energy is then a single point with a search for lower electronic states, magnetic ones included. The values in HSE06-D3(BJ), optB88-vdW, rev-vdW-DF2 and ωB97M-V are such single points on r²SCAN+rVV10's structures, and not those methods' own minima or saddles.", "form": "Its form is the product of a first reaction on the clean face: exchange of its NMe₂ with the face's O–H. Our rule on r²SCAN+rVV10's rates picked it as the likeliest to last, of the forms that were calculated.", "search": "Molecules were added one at a time, from 405 starts in all, which the potential PET-MAD (PET-MAD-S 1.6, learned from r²SCAN without spin), with D3(BJ) added, relaxed and ranked. In that search each took the lowest site that was left, and the earlier ones kept theirs, though DFT may have preferred other sites at each coverage. The best were also annealed from 450 K with a second learned potential. At each listed coverage DFT took a few steps from the best few of each search, and relaxed the lowest. A lower packing may exist.", "lower_forms": "In r²SCAN+rVV10, the search for a precursor's reactions on this layer found the layer with a hole 0.25 eV lower. DFT relaxed each such form, in which molecules or protons have moved. The energies below are the lowest forms', but the structures, their other properties and the run times are the first search's."}, "known_errors": ["This method's transition states missed our check against measurements: r²SCAN+rVV10 put 18 of 19, mostly of small molecules on silicon and metals, lower against the gas than experiments do, and was off by 0.38 eV on average (76% of their mean size, or 3.7 decades in a rate at 250 °C), and rev-vdW-DF2 by 0.30 eV (59%). A second check judged r²SCAN+rVV10's mean errors by pass marks that we fixed beforehand. Its measurements are mostly of small molecules, and its desorptions mostly of weakly bound ones, near 200 K. The 55 free-energy barriers to desorption from metals were 22% off, mostly too high, which passes, but is no better than guessing one value for all (rev-vdW-DF2 was 30% off, mostly too low, and misses). Without Au and Ag r²SCAN+rVV10's error is 32%, which would miss. The 31 on bare oxides and graphite were 18% off, which passes (rev-vdW-DF2 was 29% off, and misses). The 20 prefactors of desorption were 1.5 decades off, mostly too high, which only just passes, but is no better than guessing one value for all. The 16 free-energy barriers to a first reaction on metals were 26% off, mostly too low, which misses (rev-vdW-DF2 was 26% off, mostly too low, and misses). The 14 free-energy barriers to a layer's decomposition on metals were 51% off, mostly too high, which misses, and is no better than guessing one value for all (rev-vdW-DF2 was 50% off, and misses). The worst was four times too high, in a perfect layer that left its fragments no free site, and 3 more layers gave no value. The 10 chances that a precursor reacts at a collision were 4.2 decades off, too high in 8, which misses, and is no better than guessing one value for all (rev-vdW-DF2 was 4.0 decades off, too high in 8, and misses). About half of those references are our estimates from the dose that saturates a face, whereas the calculation is for its best site. The 12 chances that H₂ or CH₄ reacts at a collision with a metal were 1.6 decades off, too high in 12, which passes (rev-vdW-DF2 was 1.0 decades off, too high in 10, and passes). The 43 full layers' densities were 27% off, which misses. On metals the outcome was right for 42 of 43 molecules that react on heating, and 18 of 27 that leave whole, which misses. Another 5 of its slowest cases hadn't ended. No rate was checked for a precursor of Mo, Ru or Hf, on a native oxide, or for any precursor on a layer.", "Of 30 random early layers that were searched again, twice as hard and from another seed, 28 (nine on conductors) were compared in r²SCAN+rVV10, as the other two had since been given another form. The full layer's count changed in 10 (36%), by one molecule in seven and by two in three, so its density is rough. At the same coverage the mean energy of adding moved by 0.05 eV on average (4% of its mean size), either way. The first molecule's moved by over 0.1 eV in five, and by 0.69 eV (32%) at most.", "A terminal OH can lean over to bridge two Hf at almost no change of energy, so an adsorbate can move it. On the like face of ZrO₂ every OH is bridging.", "Every molecule takes one form, that of the first on the clean face, and counts only if it lies about as close to the face as that. Later reactions, such as further bonds to the face or cross-links, are left out, as are the barriers to adding each molecule. The cell holds a whole number of molecules, so the density comes in steps of 0.76 per nm². A real layer has disorder and gaps that so small a cell can't show.", "Energies are electronic ones, extrapolated to no smearing, with no zero-point, thermal or entropy terms and no spin–orbit coupling. They hold for this slab and coverage, and the slab's size wasn't varied for this case.", "These are calculated steps on ideal slabs, and no forecast of whether or where a film grows, even where the methods agree. A rule that we built on such steps called 22 of 50 published cases of selective deposition rightly (44%), where always saying “no selectivity” gets 25."], "coverages": {"about": "An energy of adding is the equation's, for each molecule that was added since the row before, and is negative where that is favourable. Heights are those of each molecule's top atom above the clean face's four highest heavy atoms. The hidden share and the widest opening (a circle's diameter) are of the molecules' van der Waals spheres, seen from straight above. The spacing is the mean distance to the nearest molecule's foot. Charges are Bader's, for each molecule's largest fragment. All but the energies are r²SCAN+rVV10's.", "in_order": [{"molecules": 0, "per_nm2": 0.0, "protons_on_the_face": {"O–H": 6}, "dipole_e_Å": 0.01, "levels_from_the_vacuum_eV": {"highest_filled": -7.01, "lowest_empty": -2.15}}, {"molecules": 1, "per_nm2": 0.8, "energy_of_adding_eV": {"r²SCAN+rVV10": -1.08, "rev-vdW-DF2": -0.91, "optB88-vdW": -1.05, "HSE06-D3(BJ)": -1.2, "ωB97M-V": -1.12}, "bonds_to_the_face": {"Si–O": {"for_each_molecule": 1.0, "mean_Å": 1.64}}, "heights_Å": [3.9], "spacing_Å": 11.9, "hidden_share": 0.24, "widest_opening_Å": 7.3, "charge_e": 0.84, "protons_on_the_face": {"O–H": 5}, "dipole_e_Å": 0.13, "levels_from_the_vacuum_eV": {"highest_filled": -6.65, "lowest_empty": -1.98}}, {"molecules": 2, "per_nm2": 1.5, "bonds_to_the_face": {"Si–O": {"for_each_molecule": 1.0, "mean_Å": 1.64}}, "heights_Å": [3.9, 3.9], "spacing_Å": 6.6, "hidden_share": 0.48, "widest_opening_Å": 5.6, "charge_e": 0.83, "protons_on_the_face": {"O–H": 4}, "dipole_e_Å": 0.19, "levels_from_the_vacuum_eV": {"highest_filled": -6.46, "lowest_empty": -1.9}}, {"molecules": 3, "per_nm2": 2.3, "bonds_to_the_face": {"Si–O": {"for_each_molecule": 1.0, "mean_Å": 1.64}}, "heights_Å": [3.9, 3.9, 3.9], "spacing_Å": 6.7, "hidden_share": 0.73, "widest_opening_Å": 2.3, "charge_e": 0.83, "protons_on_the_face": {"O–H": 3}, "dipole_e_Å": 0.25, "levels_from_the_vacuum_eV": {"highest_filled": -6.43, "lowest_empty": -1.81}}, {"molecules": 4, "per_nm2": 3.1, "is": "the full layer", "bonds_to_the_face": {"Si–O": {"for_each_molecule": 1.0, "mean_Å": 1.64}}, "heights_Å": [3.2, 3.7, 4.0, 4.1], "spacing_Å": 4.9, "hidden_share": 0.91, "widest_opening_Å": 1.7, "charge_e": 0.83, "protons_on_the_face": {"O–H": 2}, "dipole_e_Å": 0.38, "levels_from_the_vacuum_eV": {"highest_filled": -6.24, "lowest_empty": -1.64}}, {"molecules": 5, "per_nm2": 3.8, "is": "one more than the full layer", "bonds_to_the_face": {"Si–O": {"for_each_molecule": 1.0, "mean_Å": 1.64}, "C–Hf": {"for_each_molecule": 0.2, "mean_Å": 2.76}}, "heights_Å": [3.2, 3.2, 3.9, 4.2, 4.2], "spacing_Å": 4.1, "hidden_share": 0.98, "widest_opening_Å": 0.7, "charge_e": 0.84, "protons_on_the_face": {"O–H": 1}, "dipole_e_Å": 0.46, "levels_from_the_vacuum_eV": {"highest_filled": -6.24, "lowest_empty": -1.53}}]}, "full_layer": {"criterion": "By our own criterion the layer is full once further molecules would each gain over 0.5 eV less than the first, on average. That is the least limit that we use.", "molecules": 4, "per_nm2": 3.1, "count_by_each_method_among_the_listed_coverages": {"r²SCAN+rVV10": 4, "rev-vdW-DF2": 4, "optB88-vdW": 4, "HSE06-D3(BJ)": 4, "ωB97M-V": 4}}, "values": [{"quantity": "the energy of adding the first molecule", "eV": {"r²SCAN+rVV10": -1.08, "rev-vdW-DF2": -0.91, "optB88-vdW": -1.05, "HSE06-D3(BJ)": -1.2, "ωB97M-V": -1.12}, "agreement": "The slab's 5 methods with dispersion agree on the sign, and span 0.29 eV, or 27% of r²SCAN+rVV10's value."}, {"quantity": "the mean energy of adding a molecule, up to the full layer", "eV": {"r²SCAN+rVV10": -1.02, "rev-vdW-DF2": -0.85, "optB88-vdW": -1.03, "HSE06-D3(BJ)": -1.16, "ωB97M-V": -1.08}, "agreement": "The slab's 5 methods with dispersion agree on the sign, and span 0.31 eV, or 30% of r²SCAN+rVV10's value."}], "structure": {"about": "The full layer as r²SCAN+rVV10 relaxed it, in Å, without the hydrogens on carbon. The vacuum lies along +z.", "cell_in_the_plane": [[11.87, 0.0], [-4.94, 11.03]], "molecules": ["Si 8.80 10.19 18.29; C 10.59 10.71 18.14; C 7.78 11.69 18.73; C 8.69 9.04 19.77", "Si 1.21 5.87 18.20; C 2.26 7.13 19.07; C -0.43 6.70 17.87; C 1.00 4.39 19.32", "Si 8.30 1.49 18.15; C 9.69 2.76 18.12; C 7.20 1.80 19.62; C 9.05 -0.21 18.34", "Si 6.36 6.05 17.75; C 5.25 4.58 18.10; C 7.96 5.89 18.67; C 5.54 7.67 18.18"], "atoms_of_the_face_that_they_are_bonded_to": "O 6.63 6.22 16.11; O 8.27 9.53 16.89; O 7.40 1.54 16.78; O 1.87 5.37 16.80"}, "run_times": ["search for a layer's packing with the learned potential PET-MAD and D3(BJ), 5 runs (139 to 191 atoms): 355 to 477 s each on 32 vCPUs (AMD EPYC).", "r²SCAN+rVV10 relaxation, with the learned potential PET-MAD choosing the steps, 3 runs (126 to 162 atoms): 53 to 141 s each on 16 vCPUs (AMD EPYC, Intel Xeon).", "r²SCAN+rVV10 single point, with a search for lower electronic states, 8 runs (126 to 186 atoms): 147 to 331 s each on 16 vCPUs (AMD EPYC, Intel Xeon).", "anneals by molecular dynamics, and relaxations with a learned potential, and not DFT, 5 runs (138 to 186 atoms): 115 to 159 s each on one shared H100.", "r²SCAN+rVV10 start of a relaxation, with the learned potential PET-MAD choosing the steps, 25 runs (138 to 186 atoms): 57 to 240 s each on 16 vCPUs (AMD EPYC, Intel Xeon).", "r²SCAN+rVV10 relaxation of a molecule in the DFT code, with the learned potential PET-MAD choosing the steps, 2 runs (10 to 22 atoms): 34 to 44 s each on 8 vCPUs (AMD EPYC).", "r²SCAN+rVV10 single point of a molecule in the DFT code, with a search for lower electronic states, 2 runs (10 to 22 atoms): 34 to 49 s each on 8 vCPUs (AMD EPYC).", "search for a layer's weakest molecule with the learned potential PET-MAD and D3(BJ) (178 atoms): 94 s on 16 vCPUs (AMD EPYC).", "rev-vdW-DF2 single point, with a search for lower electronic states, 7 runs (126 to 186 atoms): 77 to 256 s each on 16 vCPUs (AMD EPYC, Intel Xeon).", "optB88-vdW single point, with a search for lower electronic states, 7 runs (126 to 186 atoms): 81 to 236 s each on 16 vCPUs (AMD EPYC, Intel Xeon).", "HSE06-D3(BJ) single point, with a search for lower electronic states, 7 runs (126 to 186 atoms): 644 to 3,226 s each on 16 vCPUs (AMD EPYC, Intel Xeon).", "ωB97M-V single point, with a search for lower electronic states, 7 runs (126 to 186 atoms): 2,664 to 11,121 s each on 16 vCPUs (AMD EPYC, Intel Xeon).", "rev-vdW-DF2 single point of a molecule in the DFT code, with a search for lower electronic states, 2 runs (10 to 22 atoms): 26 to 74 s each on 8 vCPUs (AMD EPYC, Intel Xeon).", "optB88-vdW single point of a molecule in the DFT code, with a search for lower electronic states, 2 runs (10 to 22 atoms): 25 to 76 s each on 8 vCPUs (AMD EPYC, Intel Xeon).", "HSE06-D3(BJ) single point of a molecule in the DFT code, with a search for lower electronic states (22 atoms): 11 s on one H200.", "ωB97M-V single point of a molecule in the DFT code, with a search for lower electronic states (22 atoms): 22 s on one H200.", "HSE06-D3(BJ) single point of a molecule in the DFT code, with a search for lower electronic states (10 atoms): 75 s on 8 vCPUs (Intel Xeon).", "ωB97M-V single point of a molecule in the DFT code, with a search for lower electronic states (10 atoms): 160 s on 8 vCPUs (Intel Xeon)."]}